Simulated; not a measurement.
{"formula": "In2AlAs3", "space_group": "I-4m2", "property": "point defect", "of": {"defect": "O on As's site", "site": ["As", "4f", 0, 0.5, 0.5742]}, "method": {"name": "HSE06 supercell at one k-point, with the atoms held where r²SCAN+rVV10 left them after a search in PBEsol, and corrected for its size", "program": "VASP 6.6.1, with our DFT code for the band gap and the permittivities, our DFT code for the step to the valence-band top, and pydefect 0.10.1 for the correction", "known_error": "Twenty donors' levels were 0.13 eV from measured ones on average, but the eight deeper than 0.1 eV were 0.3 off and the worst 1.2. Any check of this hybrid's levels against measurement, here or in the notes, used r²SCAN's step from the supercell's highest filled level to the valence-band top. None was repeated with the hybrid's own step, which is used here. That step is calculated in our DFT code, and is taken to be the same in VASP."}, "notes": ["Charges from +1 to −3 were calculated, in a supercell of 54 atoms whose images lie 12.6 Å apart. There, at one mean-value k-point, away from Γ, VASP relaxed 21 defect structures with PBEsol, and then, with r²SCAN+rVV10, the best at each charge that the defect held. A relaxation stops, often at its first step in the second functional, once it is predicted to gain under 4 meV more in the first or 8 meV in the second, and that gain is counted. One that runs out of steps may have up to 50 meV left. The size correction (after Kumagai and Oba) uses a static permittivity of 12.9 to 13.2 by axis. Of two sites it is on the one that is lowest at a charge of +1, by 0.74 eV in PBEsol. Its other charges were started only there, and on another site its levels may differ.", "Only the nearest neighbours are listed, so longer bonds may be left out."], "caution": "The crystal's structure or ground state is in some doubt; see the notes after the results.", "structure": {"cell": {"a": 4.196, "c": 17.837}, "sites": [["In", "4e", 0, 0, 0.3374], ["Al", "2a", 0, 0, 0], ["As", "2c", 0, 0.5, 0.25], ["As", "4f", 0, 0.5, 0.5742]], "relaxed_in": "r²SCAN+rVV10", "starting_structure": "a calculated one, made by putting other elements into a structure from the Materials Project or the Crystallography Open Database and relaxing it with the learned potential PET-OMat"}, "values": {"host_band_gap_eV": 1.12, "stable_charges": [1, -1], "transition_levels": [{"charges": "+1/-1", "above_valence_band_eV": 0.79, "below_conduction_band_eV": 0.33}]}, "ground_state": {"method": "r²SCAN+rVV10", "program": "our DFT code", "energy_above_hull_meV_per_atom": 13, "magnetic_order": "none"}, "notes_on_the_results": {"notes": ["VASP then ran HSE06 on three of the defect's structures and on the perfect cell, with the atoms held. Those are the states that were stable in r²SCAN or might become so, and the hybrid hasn't tested any other charge. The valence-band top is the perfect cell's highest level, moved by HSE06's own step from its k-point to the true top, and the gap of 1.1 eV is HSE06's by our DFT code. The step from the perfect cell's highest filled level to the valence-band top is 0.24 eV, by two HSE06 runs in our DFT code on r²SCAN+rVV10's structures: the perfect supercell at its one k-point, and the crystal's own cell on a k-mesh. Having only one k-point shifts that level, usually downwards through the exact exchange, and counting the step from it cancels that error.", "As the Fermi level rises through the gap, the defect's charge goes from +1 to −1. (+1/−1) lies 0.79 eV above the valence-band top and 0.33 eV below the conduction-band bottom. It takes more than one electron at once (negative U), and there the charge 0 lies 0.24 eV higher.", "Counting from the valence-band top, the study from r²SCAN+rVV10's energies, in the same gap, has (+1/−1) at 0.64 eV.", "At a charge of +1, it has 2 Al at 1.78 Å, where As had 2 Al at 2.48 Å and 2 In at 2.62 Å (of which 2 In are now 3.40 to 3.53 Å away), and lies 0.6 Å off the site. At a charge of −1, it has 2 Al at 1.76 Å, where As had 2 Al at 2.48 Å and 2 In at 2.62 Å (of which 2 In are now 2.99 to 3.03 Å away), and lies 1.0 Å off the site.", "The remaining notes are on the crystal's structure and ground state.", "At its size, the gap in r²SCAN+rVV10 is typically 20 to 40% too narrow, by our tests, and can be under half the real one."]}, "run_times": {"this_property": ["Our DFT code, r²SCAN single point, 2 runs (6 atoms): 9 s (243 k-points) and 10 s (64 k-points) on 4 vCPUs (AMD EPYC).", "Our DFT code, r²SCAN single point with band energies, 2 runs (6 atoms, 144 k-points): 7 s (bands at 3 k-points) and 16 s (bands at 87 k-points) on 4 vCPUs (AMD EPYC).", "Our DFT code, HSE06 single point (6 atoms, 147 k-points): 22 s on 16 vCPUs (AMD EPYC 9R45).", "Our DFT code, r²SCAN single point with band energies (6 atoms, 147 k-points, bands at 4 k-points): 6 s on 4 vCPUs (AMD EPYC 9R45).", "Our DFT code, r²SCAN DFPT Γ-point phonons, permittivity and Born charges with their ground state (6 atoms, 144 k-points, 576-point k-mesh for the density and further k-points of its own for the field's response): 3.1 min on 4 vCPUs (Intel Xeon 6975P-C).", "pydefect, finite-size charge corrections, 31 runs: 2 to 3 s each on 4 vCPUs, summing to 79 s.", "Our DFT code, HSE06 single point of the perfect supercell for the step to the valence-band top (54 atoms, 1 k-point): 44 s on 16 vCPUs (Intel Xeon).", "Our DFT code, HSE06 single point with band edges for the step to the valence-band top (6 atoms, 108 k-points): 16 s on 16 vCPUs (Intel Xeon).", "Its runs, timed or not, include those on the perfect crystal, and the semilocal search for the defect's structures."]}}